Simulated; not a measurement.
{"formula": "V5MoAl2", "space_group": "I4/mmm", "property": "electric field gradients and quadrupole couplings", "method": {"name": "r²SCAN", "program": "dft", "known_error": "In our tests on 74 crystals, none a known magnet or with a U, 83 quadrupole couplings lay typically 10% from the measured ones, but small ones can be far off, and in four salts with nearly degenerate d orbitals Fe's Mössbauer splittings were mostly 1.6 to 3 times too large."}, "notes": ["The gradients are for atoms at rest. Vzz is the tensor's principal value of largest size. A coupling is the size of eQVzz/h, for the isotope's tabulated quadrupole moment Q (Stone, IAEA, INDC(NDS)-0833, 2021). A site's number counts its element's sites in the structure's order.", "The gradients are those of the magnetic state, whose order, uneven filling of the orbitals or slight distortion can give a site a gradient or an asymmetry that the structure's symmetry forbids. Where it makes a site's atoms differ, the largest is given. An NQR line leaves out the hyperfine field of that order, which would split it.", "The remaining notes are on the crystal's structure and ground state.", "r²SCAN can give a metal moments that are too large, or that the real one lacks, and can choose the wrong order."], "caution": "Some of these results are doubtful; see the notes after them.", "structure": {"cell": {"a": 4.394, "c": 11.832}, "sites": [["V", "2a", 0, 0, 0], ["V", "8g", 0, 0.5, 0.1171], ["Mo", "2b", 0, 0, 0.5], ["Al", "4e", 0, 0, 0.2494]], "relaxed_in": "r²SCAN", "starting_structure": "a calculated one from the Alexandria database"}, "values": {"sites": {"V1": {"Vzz_1e21_V_per_m2": 3.58, "asymmetry": 0.0, "isotope": "51V", "quadrupole_coupling_size_MHz": 4.5, "highest_NQR_line_MHz": 0.964}, "V2": {"Vzz_1e21_V_per_m2": -1.77, "asymmetry": 0.33, "isotope": "51V", "quadrupole_coupling_size_MHz": 2.22, "highest_NQR_line_MHz": 0.471}, "Mo": {"Vzz_1e21_V_per_m2": 5.54, "asymmetry": 0.0, "isotope": "95Mo", "quadrupole_coupling_size_MHz": 2.94, "highest_NQR_line_MHz": 0.883}, "Al": {"Vzz_1e21_V_per_m2": -1.39, "asymmetry": 0.0, "Vzz_axis": "along c (along its bonds to Mo and V)", "isotope": "27Al", "quadrupole_coupling_size_MHz": 4.92, "highest_NQR_line_MHz": 1.48}}}, "ground_state": {"method": "r²SCAN", "program": "dft", "energy_above_hull_meV_per_atom": 64, "magnetic_order": "antiferromagnetic"}, "notes_on_the_results": {"notes": ["By Löwdin's projections, Al's p orbital along the axis of Vzz holds 0.96 electrons, and the two across it 0.85 each on average. These counts move charge from anions to cations, so they compare only between sites with like neighbours, and to about 0.03 electron. In our tests an imbalance of under 0.2 electron followed the gradient poorly.", "At V1, V2 and Mo, a coarser mesh of k-points may change the gradient by up to a quarter, or by 0.04 × 10²¹ V/m² where it is small."]}, "run_times": {"this_property": ["r²SCAN single point with electric field gradients, 2 runs (8 atoms, spin-polarised): 73 s (1,600 k-points) and 1.9 min (4,000 k-points) on 16 vCPUs.", "r²SCAN single point (8 atoms, 864 k-points, spin-polarised): 4.7 min on 4 vCPUs (Intel Xeon).", "Together these used 68 vCPU-minutes."]}}